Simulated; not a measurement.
{"formula": "ZrMn3", "space_group": "R-3m", "property": "altermagnetism and spin splitting", "method": {"name": "r²SCAN", "program": "dft", "known_error": "Its classing of a given order agreed with a second analysis for all 137 antiferromagnets in our tests, so it is as sure as the calculated order and structure."}, "notes": ["The remaining notes are on the crystal's structure and ground state.", "r²SCAN can give a metal moments that are too large, or that the real one lacks, and can choose the wrong order.", "r²SCAN's large moments on Mn made several metals' volumes over 5% too large in our tests."], "caution": "The crystal's structure or ground state is in some doubt; see the notes after the results.", "values": {"is_altermagnet": false, "largest_spin_moment_within_a_sphere_μB": 3.4}, "structure": {"cell": {"a": 5.199, "c": 24.655}, "sites": [["Zr", "3a", 0, 0, 0], ["Zr", "6c", 0, 0, 0.1393], ["Mn", "3b", 0, 0, 0.5], ["Mn", "6c", 0, 0, 0.3364], ["Mn", "18h", 0.1623, 0.8377, 0.249]], "relaxed_in": "r²SCAN", "starting_structure": "a calculated one from the Alexandria database"}, "ground_state": {"method": "r²SCAN", "program": "dft", "energy_above_hull_meV_per_atom": 49, "magnetic_order": "antiferromagnetic"}, "notes_on_the_results": {"notes": ["In the calculated order, spins are opposed in all of the Mn2–Mn3 pairs at 2.53 Å and in 2/3 of the Mn3–Mn3 pairs at 2.53 Å. An element's sites are numbered as they come in the structure. The real crystal's pattern can be another.", "It isn't an altermagnet, since a translation takes one spin's atoms to the other's, which makes the two spins' bands the same at every k-point. None of the orders that were searched is one.", "The remaining notes are on the crystal's structure and ground state.", "In its magnetic order, a distortion strains the crystal by up to 1.2% and shifts atoms by up to 0.09 Å, which is averaged out in the structure that is given."]}}